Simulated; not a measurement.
{"formula": "PtAgAu2", "space_group": "Cm", "property": "electric field gradients and quadrupole couplings", "method": {"name": "r²SCAN", "program": "dft", "known_error": "These runs use's own PAW data, which differ from the ground state's."}, "notes": ["The gradients are for atoms at rest. Vzz is the tensor's principal value of largest size. A coupling is the size of eQVzz/h, for the isotope's tabulated quadrupole moment Q (Stone, IAEA, INDC(NDS)-0833, 2021). A site's number counts its element's sites in the structure's order.", "Spin–orbit coupling is left out, which can move the gradients at and beside Pt and Au. In our tests it moved some heavy elements' by next to nothing, and Bi's in Bi₂Se₃ by over half.", "We haven't compared a gradient at Pt with measurement, so the known error doesn't cover it."], "caution": "Some of these results are doubtful; see the notes after them.", "structure": {"cell": {"a": 9.598, "b": 2.871, "c": 4.946, "beta": 100.06}, "sites": [["Pt", "2a", 0, 0, 0], ["Ag", "2a", 0.2517, 0, 0.7472], ["Au", "2a", 0.4984, 0, 0.4999], ["Au", "2a", 0.746, 0, 0.2399]], "relaxed_in": "r²SCAN", "starting_structure": "a calculated one from the Alexandria database"}, "values": {"sites": {"Pt": {"Vzz_1e21_V_per_m2": -5.09, "asymmetry": 0.32}, "Ag": {"Vzz_1e21_V_per_m2": -2.98, "asymmetry": 0.98}, "Au1": {"Vzz_1e21_V_per_m2": 8.55, "asymmetry": 0.95, "Vzz_axis": "at 37° to its shortest bond (to Ag)", "isotope": "197Au", "quadrupole_coupling_size_MHz": 113, "highest_NQR_line_MHz": 64.5}, "Au2": {"Vzz_1e21_V_per_m2": -7.27, "asymmetry": 0.95, "Vzz_axis": "at 36° to its shortest bond (to Pt)", "isotope": "197Au", "quadrupole_coupling_size_MHz": 96.2, "highest_NQR_line_MHz": 54.9}}}, "ground_state": {"method": "r²SCAN", "program": "dft", "energy_above_hull_meV_per_atom": 24, "magnetic_order": "none"}, "notes_on_the_results": {"notes": ["By Löwdin's projections in the DFT code, Au1's d orbitals hold 9.73 electrons, and dxy + dx²−y² − (dxz + dyz)/2 − dz² is −0.03, with z along the axis of Vzz; Au2's d orbitals hold 9.77 electrons, and dxy + dx²−y² − (dxz + dyz)/2 − dz² is +0.01, with z along the axis of Vzz. These counts move charge from anions to cations, so they compare only between sites with like neighbours, and to about 0.03 electron. A positive imbalance makes Vzz more positive, but uneven p orbitals, which aren't counted, often outweigh it.", "The gradient at Pt is what is left of large parts that cancel.", "The gradient at Au1 and Au2 is less sure than the known error says. Those of linear gold(I) were 11 to 38% too small, and those of square-planar gold(III) up to 1.9 mm/s off, most of all where the measured one is near zero.", "At Pt and Ag, a coarser mesh of k-points may change the gradient by up to a quarter, or by 0.04 × 10²¹ V/m² where it is small.", "Where the asymmetry is near 1, Vzz's sign and axis say little."]}, "run_times": {"this_property": ["r²SCAN single point with electric field gradients (4 atoms, 16,000 k-points): 59 s on 16 vCPUs (Intel Xeon).", "r²SCAN single point with electric field gradients on a coarser k-mesh as a check (4 atoms, 5,488 k-points): 98 s on 4 vCPUs (Intel Xeon).", "r²SCAN single point (4 atoms, 3,430 k-points): 51 s on 16 vCPUs (Intel Xeon).", "Together these used 36 vCPU-minutes."]}}